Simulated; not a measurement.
{"defect": "F in place of O", "place": "2.7 Å from the electrode's outer plane at interface 1", "stack": "monoclinic HfO₂(001) between Ti₃AlC(001) electrodes", "series": ["F in place of O, in a stack of monoclinic HfO₂(001) between Ti₃AlC(001) electrodes, by its depth", "Impurities in place of O at interface 1, in a stack of monoclinic HfO₂(001) between Ti₃AlC(001) electrodes, by the element", "F in place of O at the interface, for monoclinic HfO₂ between electrodes, by the electrode"], "model": "The clean cell has 276 atoms and an area of 132 Å², with sides of 11.5 and 11.6 Å. It repeats the electrode and the oxide with no vacuum, so it's a shorted capacitor with two interfaces, whose outer planes of metal are 18.8 Å apart. The electrode is 5 atomic planes of cubic antiperovskite Ti₃AlC(001), ending in its planes of Ti and Al, as a stand-in for TiAlC. It's strained by −1.7% and −3.0% in the plane, to fit the oxide, which has r²SCAN's lattice. The oxide has its exact formula, with no further oxygen for the electrode. From interface 1 to 2, its planes of 10 cations have 10, 20, 20, 20, 20, 20 and 10 O atoms before, between and after them. The learned potential PET-MAD annealed its faces from 2200 K, with springs that kept the electrode whole and the layers from mixing. r²SCAN took the lowest of 2 such stacks, tried 14 local disturbances on it (none of the last round lowered it by over 0.06 eV), and relaxed its atoms and period. It is one model, and a real interface has many structures.", "method": "Plane-wave PAW DFT, with waves that fade out about a cutoff of 510 eV and end at 561, a shifted 2×2×1 k-mesh and 0.2 eV of Gaussian smearing, extrapolated to none. The meta-GGA r²SCAN relaxed all the atoms. The screened hybrid HSE06, the meta-GGA LAK and the GGA PBEsol are single points on its structures. Each functional's last run had a search for lower electronic states, and a free spin unless a note says otherwise. A hybrid gives the oxide the widest gap of these, and is the least suited to the metal. The learned potential PET-MAD relaxed 14 starts at this site. r²SCAN relaxed 3 of the resulting forms. Before r²SCAN's lowest form was chosen, another learned potential relaxed 64 distortions of the best so far, and r²SCAN relaxed 3 of the new forms that it gave. The lattice is the clean stack's. Every formation energy includes r²SCAN's step to a 4×4×1 mesh, which is −0.00 eV. The oxide's band edges are its bulk's in the same functional, lined up by the potential at its inner atoms. The cell is neutral, so any charge on the defect comes from the electrodes, whose Fermi level sets it. Every value is for this cell's 7.5 × 10¹³ defects per cm², with no correction to a lone defect. Inside the oxide that density favours smaller charges, lowers a positive defect's levels and raises a negative one's. No value has vibrations or temperature.", "known_errors": "Against 10 measured barriers for electrons, in stacks with stoichiometric interfaces, HSE06 was 1.34 eV off on average (42% of their size), mostly too low. That failed our check, as it did no better between like cases than predicting no change. Against 8 measured barriers for electrons, in stacks with oxidised interfaces, HSE06 was 0.80 eV off on average (25% of their size), mostly too low. That failed our check, as it did no better between like cases than predicting no change. A defect's shift of the barrier had the measured sign in 9 of 9 cases in HSE06, as a median over sites, though 7 of those medians were under 0.1 eV. No formation energy or size of a shift was checked. Where this model's barriers differ from a real gate's, a defect inside the oxide can take another charge there, and its energy differs by about its charge times that. In r²SCAN, doubling the cell's area (at one k-point) lowered the formation energies of charged defects inside the oxide by 0.07 to 0.21 eV in HfO₂ (four cases, averaging 3.5% of their mean size) and by 0.4 to 0.5 eV in SiO₂ (three, 23%). It moved two in amorphous Al₂O₃ by −0.1 and +0.7 eV, the second of which had rebuilt the small cell's glass, and two at an interface by up to 0.06 eV. A harder search, from other random starts, agreed within 0.02 eV in 22 of 23 sampled cases, and lowered one O vacancy in a glass by 1.4 eV (23%). Both used only PET-MAD. Further starts from another learned potential lowered 5 of 50 cases by over 0.1 eV, by a median of 0.4 eV (19%) and up to 4.8, and the method says whether this case had those. No search annealed, so a lower form can still be missed, above all in a glass.", "notes": ["In PBEsol the oxide's inner atoms hold a little charge at the Fermi level, in the tails of the electrode's states or in states of their own.", "With a free spin HSE06 makes a false magnet of this electrode (0.12 μB on its average atom), so its values here have no spin."], "conventions": "A formation energy exchanges atoms with F₂ molecules and O₂ molecules. Edges and peaks count from the Fermi level, and the near atoms' places from the defect, with z rising through the oxide from interface 1 to 2. The barrier runs from the Fermi level to the oxide's conduction edge. The bands' shift fades towards a far electrode because the two are shorted. The barrier's shift follows that of the bands back to the nearer interface, and a positive one raises the electrode's effective work function. A peak is one in the density of Kohn–Sham states on the oxide's atoms near the defect, between −5 and +2.8 eV, and isn't a charge transition level. An orbital of both spins that lay wholly on those atoms would count as two states.", "the_site_in_the_clean_stack_in_r²SCAN": [{"atom": "O105", "bonds_angstrom": ["Ti 1.96", "Hf 2.00", "Hf 2.09"], "bader_charge": -1.39}], "electron_barrier_of_the_clean_interface_eV": {"HSE06": 0.85, "LAK": 0.69, "r²SCAN": 0.57, "PBEsol": 0.41}, "agreement_of_the_functionals": {"formation_energy": "the same sign in all, with a spread of 0.11 eV, or 16% of its mean size", "shift_of_the_barrier": "the same sign in all, with a spread of 0.03 eV, or 39% of its mean size"}, "relaxed_structure": {"r²SCAN": {"bonds_angstrom": {"F277": {"Hf115": 2.07, "Hf111": 2.08}}, "largest_move_of_a_host_atom_angstrom": {"within 5 Å": 0.54, "beyond": 0.1}, "near_atoms_angstrom": {"F277": [0.0, 0.0, 0.0], "Hf115": [0.08, -2.05, 0.32], "Hf111": [-1.27, 1.64, 0.13], "O135": [-0.3, -1.05, 2.27], "O120": [0.41, 2.45, 0.73], "O121": [-1.94, -2.06, 0.61], "Ti95": [1.32, -0.48, -2.55], "O124": [1.97, -1.75, 1.27], "O126": [-2.66, 0.65, 1.31], "O129": [2.63, 0.8, 1.53], "Al87": [-1.68, -0.45, -2.62], "Hf144": [1.4, -0.22, 2.94], "Hf109": [3.3, -0.94, -0.09], "Hf114": [2.37, 2.75, 0.31], "Hf141": [-2.33, -1.23, 2.56], "O150": [0.42, 1.56, 3.3], "Al93": [1.09, 2.18, -2.87]}}}, "other_minima_without_the_electronic_search": {"r²SCAN": [{"eV_higher": 0.18, "bonded_to": "two Hf and one Ti", "spin_in_the_oxide_muB": 0.5}, {"eV_higher": 0.37, "bonded_to": "three Hf and one Ti"}, {"eV_higher": 1.13, "bonded_to": "two Hf and one Ti", "spin_in_the_oxide_muB": 0.1}]}, "electrons": {"HSE06": {"oxide_edges_nearest_the_defect_in_the_clean_stack_eV": {"valence": -4.83, "conduction": 0.85}, "those_edges_as_the_layer_of_defects_shifts_them_eV": {"valence": -4.77, "conduction": 0.91}, "peaks_that_it_adds_in_that_gap": [{"eV": -0.88, "state": "filled", "states_on_the_near_atoms": 0.7, "mostly_on": ["Hf109", "Hf115", "F277"]}], "bader_electrons_gained_by_the_electrode": 0.13, "bader_charges": {"F277": -0.86, "Hf115": 2.45, "Hf111": 2.31}, "their_changes_from_the_clean_stack": {"Hf115": -0.25, "Hf111": 0.13}, "shift_of_the_oxide's_bands_eV_by_distance_from_that_interface": {"4 Å": 0.06, "7 Å": 0.06, "10 Å": 0.04, "12 Å": 0.02, "15 Å": 0.01}}, "LAK": {"oxide_edges_nearest_the_defect_in_the_clean_stack_eV": {"valence": -4.11, "conduction": 0.69}, "those_edges_as_the_layer_of_defects_shifts_them_eV": {"valence": -4.05, "conduction": 0.75}, "peaks_that_it_adds_in_that_gap": [{"eV": -0.68, "state": "filled", "states_on_the_near_atoms": 0.7, "mostly_on": ["Hf109", "Hf115", "F277"]}], "bader_electrons_gained_by_the_electrode": 0.1, "bader_charges": {"F277": -0.85, "Hf115": 2.44, "Hf111": 2.32}, "their_changes_from_the_clean_stack": {"Hf115": -0.26, "Hf111": 0.12}, "spin_on_the_near_atoms_muB": 0.05, "shift_of_the_oxide's_bands_eV_by_distance_from_that_interface": {"4 Å": 0.06, "7 Å": 0.06, "10 Å": 0.04, "12 Å": 0.03, "15 Å": 0.01}}, "r²SCAN": {"oxide_edges_nearest_the_defect_in_the_clean_stack_eV": {"valence": -4.01, "conduction": 0.57}, "those_edges_as_the_layer_of_defects_shifts_them_eV": {"valence": -3.96, "conduction": 0.63}, "peaks_that_it_adds_in_that_gap": [{"eV": -0.61, "state": "filled", "states_on_the_near_atoms": 0.7, "mostly_on": ["Hf109", "Hf115", "F277"]}], "bader_electrons_gained_by_the_electrode": 0.1, "bader_charges": {"F277": -0.84, "Hf115": 2.39, "Hf111": 2.27}, "their_changes_from_the_clean_stack": {"Hf115": -0.26, "Hf111": 0.13}, "spin_on_the_near_atoms_muB": 0.08, "shift_of_the_oxide's_bands_eV_by_distance_from_that_interface": {"4 Å": 0.06, "7 Å": 0.06, "10 Å": 0.04, "12 Å": 0.02, "15 Å": 0.01}}, "PBEsol": {"oxide_edges_nearest_the_defect_in_the_clean_stack_eV": {"valence": -3.56, "conduction": 0.41}, "those_edges_as_the_layer_of_defects_shifts_them_eV": {"valence": -3.52, "conduction": 0.46}, "peaks_that_it_adds_in_that_gap": [{"eV": -0.49, "state": "filled", "states_on_the_near_atoms": 0.7, "mostly_on": ["Hf109", "Hf115", "F277"]}], "bader_electrons_gained_by_the_electrode": 0.11, "bader_charges": {"F277": -0.82, "Hf115": 2.29, "Hf111": 2.18}, "their_changes_from_the_clean_stack": {"Hf115": -0.24, "Hf111": 0.13}, "spin_on_the_near_atoms_muB": 0.0, "shift_of_the_oxide's_bands_eV_by_distance_from_that_interface": {"4 Å": 0.04, "7 Å": 0.04, "10 Å": 0.03, "12 Å": 0.02, "15 Å": 0.01}}}, "run_times": ["search of the defect's forms with the learned potential PET-MAD (276 atoms): 172 s on 16 vCPUs (AMD EPYC).", "relaxation with r²SCAN (276 atoms): 187 s on 16 vCPUs (AMD EPYC).", "single point with r²SCAN, 3 runs (276 atoms): 1,720 to 3,830 s each on 32 vCPUs (AMD EPYC).", "relaxation with r²SCAN, 7 runs (276 atoms): 1,048 to 3,890 s each on 32 vCPUs (AMD EPYC, Intel Xeon).", "relaxations with a learned potential, and not DFT (276 atoms): 12 s on one shared H100.", "single point with r²SCAN, 2 runs (276 atoms): 78 to 109 s each on one H200.", "single point with HSE06, 3 runs (276 atoms): 96 to 821 s each on one H200.", "single point with LAK, 2 runs (276 atoms): 1,757 to 2,713 s each on 32 vCPUs (AMD EPYC, Intel Xeon).", "single point with PBEsol, 2 runs (276 atoms): 1,761 to 3,845 s each on 32 vCPUs (AMD EPYC, Intel Xeon)."]}